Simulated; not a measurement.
{"formula": "MgZn2(AsO4)2", "space_group": "P2_1/c", "property": "point defect", "of": {"defect": "Zn on Mg's site"}, "method": {"name": "r²SCAN supercell at one k-point, searched from several starting structures in PBEsol, corrected for its size, and set against HSE06's band edges", "program": "VASP 6.6.1, with our DFT code for the band edges and the permittivity, and pydefect 0.10.1 for the correction"}, "notes": ["Charges from +2 to −2 were calculated, in a supercell of 78 atoms whose images lie 9.9 Å apart. There, at one mean-value k-point, away from Γ, VASP relaxed 17 defect structures with PBEsol, and then, with r²SCAN, the best at each charge that the defect held. A relaxation stops, often at its first step in the second functional, once it is predicted to gain under 4 meV more in the first or 8 meV in the second, and that gain is counted. One that runs out of steps may have up to 50 meV left. The size correction (after Kumagai and Oba) uses a static permittivity of 6.4 to 8.3 by axis.", "O₂ is taken as no richer than at 1000 K and 1 bar, and all else is at 0 K.", "The remaining notes are on the crystal's structure and ground state.", "The gap in r²SCAN is typically 20 to 30% too narrow, by our tests."], "caution": "Some of these results are doubtful; see the notes after them.", "structure": {"cell": {"a": 5.296, "b": 8.401, "c": 8.871, "beta": 119.76}, "sites": [["Mg", "2a", 0, 0, 0], ["Zn", "4e", 0.0175, 0.1388, 0.6127], ["As", "4e", 0.3536, 0.6939, 0.3062], ["O", "4e", 0.1762, 0.6278, 0.7436], ["O", "4e", 0.2132, 0.5668, 0.1357], ["O", "4e", 0.2753, 0.6365, 0.4595], ["O", "4e", 0.2847, 0.1982, 0.1155]], "relaxed_in": "r²SCAN", "starting_structure": "a calculated one from the Materials Project"}, "values": {"host_band_gap_eV": 4.89, "stable_charges": [0], "transition_levels": [], "formation_energy_with_fermi_level_at_valence_band_top_eV": {"0": 0.17, "-1": 6.0}, "formation_energy_with_fermi_level_in_mid_gap_eV": 0.17, "growth_for_these_energies": {"favours_the_defect": "most", "chemical_potentials_from_elements_at_0_K_eV": {"Zn": -1.67, "Mg": -4.82}, "in_equilibrium_with": ["solid Zn₃(AsO₄)₂ from the Materials Project"]}, "opposite_growth": {"chemical_potentials_from_elements_at_0_K_eV": {"Zn": -2.17, "Mg": -5.17}, "in_equilibrium_with": ["solid Mg₃(AsO₄)₂ from the Materials Project"], "adds_to_formation_energy_eV": 0.14}}, "ground_state": {"method": "r²SCAN", "program": "our DFT code", "energy_above_hull_meV_per_atom": 0, "magnetic_order": "none"}, "notes_on_the_results": {"notes": ["Aligned by the mean electrostatic potential, HSE06's valence-band top lies 0.90 eV below r²SCAN's, and its conduction-band bottom 0.44 eV above r²SCAN's, whose gap is 3.55 eV with the supercell's settings. Unless it is said below, a deep level stays put while those edges move, so its depth changes by that edge's shift.", "At a charge of 0, it has 6 O at 2.02 to 2.19 Å, where Mg had 6 O at 2.02 to 2.17 Å. At a charge of +1 the defect has the localised hole. It is shared by two O, which close from 3.13 to 2.34 Å and hold 44% and 40% of its orbital.", "The following capture's numbers are only for information, and aren't settled, since the energy of one of its two charges isn't. At a charge of +1 the defect can capture an electron from the conduction-band bottom, which frees 3.97 eV. The atoms then move, by 4.3 amu^½ Å in mass-weighted distance, and give 1.60 eV to phonons, so the emission peaks at 2.38 eV. Of that relaxation, 0.36 eV is the correction for the cell's size, mostly for the ions' polarisation beyond it. The motion and its forces are only those within the cell. By the forces that set off that motion, the phonons' mean energy is 57 meV, and so the Huang–Rhys factor is 28. That makes the band 0.71 eV wide at half its height in the cold, and 0.79 eV at 300 K. The two states' parabolas cross 0.89 eV up, which is the classical barrier to capture without light. Any error in HSE06's gap passes into these energies.", "A hole traps itself beside it by 0.92 eV, and in the perfect crystal by 0.83 eV, so the defect hardly binds it, and the energy and levels at a charge of +1 aren't counted.", "These numbers aren't settled, and are only for information. With the Fermi level at the valence-band top, the formation energy came out at −0.75 eV at a charge of +1. A localised carrier's energy is from an orbital of the distorted cell without it, and moves with its band edge from r²SCAN to HSE06. Counted from the valence-band top, the runs put the level (+1/0) at 0.92 eV.", "With the Fermi level at the valence-band top, the formation energy is 12.15 eV at a charge of −2. By these runs that charge is never stable, and in a larger cell the defect may not keep it.", "At a charge of −1, where it isn't stable, the last carriers may be the band's own, which only so small a cell holds near the defect. An electron that might trap itself beside it wasn't sought. Only the nearest neighbours are listed, so longer bonds may be left out. HSE06 often makes so wide a gap too narrow, by a few tenths of an eV or, in the widest, by over 2 eV, so levels may lie further from one edge or both than is given, and one just inside the true gap may be missed. The edges' error also passes into the formation energies of charged states, and of those with a shallow or localised carrier."], "on_the_method": {"known_error": "This sort of defect wasn't checked systematically, but donors' levels deeper than 0.1 eV were 0.4 eV from measured ones on average, and anion vacancies' 0.6 eV; formation energies were 0.5 eV off for Schottky and Frenkel pairs, nearly all in halides, and a like calculation of neutral oxygen vacancies was 0.8 eV off."}}, "run_times": {"this_property": ["Our DFT code, r²SCAN single point (26 atoms, 36 k-points): 28 s on 4 vCPUs (Intel Xeon).", "Our DFT code, HSE06 single point with band energies (26 atoms, 20 k-points, bands at 4 k-points): 2.4 min on 16 vCPUs (Intel Xeon).", "Our DFT code, r²SCAN single point with band energies (26 atoms, 60 k-points, bands at 4 k-points): 6 s on 16 vCPUs (AMD EPYC).", "Our DFT code, r²SCAN DFPT Γ-point phonons, permittivity and Born charges with their ground state (26 atoms, 36 k-points, further k-points of its own for the field's response): 1.9 min on 16 vCPUs (Intel Xeon).", "pydefect, finite-size charge corrections, 23 runs: 2 to 5 s each on 4 vCPUs (AMD EPYC), summing to 69 s.", "Its runs, timed or not, include those on the perfect crystal, and any on an element, but not those behind its hull of competing phases."]}}